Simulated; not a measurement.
{"formula": "Ba4Mn3O10", "space_group": "Cmce", "property": "Bader charges", "method": {"name": "r²SCAN+U (U = 1.7 eV on Mn), with Bader's analysis of the density", "program": "our DFT code", "known_error": "In our tests on over 100 crystals, our DFT code's and VASP's mean charges of an element differed by 0.01 e in the median, and by about 0.3 e at most, in perchlorates, where our DFT code's match a calculation with all the electrons."}, "notes": ["Sites are numbered by element in the order of the structure's list, and are given only where an element's atoms differ by 0.05 e or more.", "A Bader charge is not an oxidation state: in a salt it's usually smaller, and in an alloy it also counts how the atoms share the space.", "Our own script averages the atoms' charges, and gives any maximum of the density on a bond between two like atoms of a non-metal or metalloid to those atoms.", "The remaining notes are on the crystal's structure and ground state.", "In our tests on oxides, the gap in r²SCAN with a U missed measured ones by 0.5 eV on average, and was about as often too wide as too narrow.", "r²SCAN+U can choose the wrong magnetic order, or give one to a crystal that really has none."], "caution": "The crystal's structure or ground state is in some doubt; see the notes after the results.", "values": {"mean_charges_e": {"Ba": 1.6, "Mn": 1.95, "O": -1.22}, "charges_of_unlike_sites_e": {"O1": -1.23, "O2": -1.25, "O3": -1.23, "O4": -1.2}, "mean_basin_volumes_Å3": {"Ba": 22.6, "Mn": 6.6, "O": 12.9}}, "structure": {"cell": {"a": 5.692, "b": 13.131, "c": 12.782}, "sites": [["Ba", "8f", 0, 0.0385, 0.3587], ["Ba", "8f", 0, 0.2442, 0.111], ["Mn", "4a", 0, 0, 0], ["Mn", "8f", 0, 0.1239, 0.8472], ["O", "8e", 0.25, 0.383, 0.25], ["O", "8f", 0, 0.0331, 0.1447], ["O", "8f", 0, 0.2384, 0.3535], ["O", "16g", 0.2193, 0.1027, 0.9619]], "relaxed_in": "r²SCAN+U (U = 1.7 eV on Mn)", "starting_structure": "a calculated one from the Materials Project"}, "ground_state": {"method": "r²SCAN+U", "program": "our DFT code", "energy_above_hull_meV_per_atom": 0, "magnetic_order": "antiferromagnetic"}, "notes_on_the_results": {"notes": ["The remaining notes are on the crystal's structure and ground state.", "In rougher runs, whose k-points may differ, another magnetic order has nearly the lowest one's energy, and a gap in r²SCAN+U that is about 0.3 eV narrower."]}, "run_times": {"this_property": ["Our DFT code, r²SCAN+U single point with Bader charges (34 atoms, 80 k-points, spin-polarised): 65 s on 16 vCPUs (AMD EPYC)."]}}